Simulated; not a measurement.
{"formula": "CsTl2VBr8", "space_group": "P2/m", "property": "band gap", "method": {"name": "HSE06, without phonons or spin–orbit coupling, but for the values that name the coupling", "program": "dft", "known_error": "In our tests on 44 magnetic insulators of 3d metals, HSE06 missed the measured gap, mostly an edge of absorption, by 0.7 eV on average, and was usually too wide."}, "notes": ["Whether the gap is direct is judged in the zone of the magnetic cell, which is twice as large as the crystal's primitive cell and folds its bands.", "HSE06 can hold up moments and open a false gap in a compound that is really a metal, as many with one d electron or a mixed valence are.", "That is with the moments along c, and is only an estimate, since a magnet's band edges may be other states in the two methods.", "The remaining notes are on the crystal's structure and ground state.", "r²SCAN+rVV10 can choose the wrong magnetic order, or give one to a crystal that really has none."], "values": {"band_gap_eV": 0.2, "gap_type": "direct", "least_direct_gap_eV": 0.2, "band_gap_with_spin_orbit_eV": 0.19}, "structure": {"cell": {"a": 6.328, "b": 9.536, "c": 7.103, "beta": 113.93}, "sites": [["Cs", "1a", 0, 0, 0], ["Tl", "2k", 0, 0.25, 0.5], ["V", "1b", 0, 0.5, 0], ["Br", "2m", 0.3106, 0, 0.6729], ["Br", "2n", 0.2341, 0.5, 0.7872], ["Br", "4o", 0.2595, 0.3173, 0.229]], "relaxed_in": "r²SCAN+rVV10", "starting_structure": "a calculated one from the Alexandria database"}, "ground_state": {"method": "r²SCAN+rVV10", "program": "dft", "energy_above_hull_meV_per_atom": 91, "band_gap_eV": 0.07, "band_gap_with_spin_orbit_eV": 0.06, "magnetic_order": "antiferromagnetic", "kind_of_order_is_decided_in_this_method": false}, "notes_on_the_results": {"notes": ["The gap with spin–orbit coupling is HSE06's, less the 0.01 eV that the coupling takes from the gap in r²SCAN+rVV10 on this structure.", "The coupling changes the ground state's gap by at most a third, and on average narrows its direct gaps by under a third of the least one, so the bands are taken not to be inverted by it."]}, "run_times": {"this_property": ["HSE06 single point with band energies, 4 runs (24 atoms, 12 k-points, spin-polarised): from 80 s (bands at 11 k-points) to 1.9 min (bands at 5 k-points) on 32 vCPUs (Intel Xeon), summing to 6.3 min.", "PBEsol+U single point, 6 runs (24 atoms, 6 k-points, spin-polarised): 23 to 29 s each on 4 vCPUs (Intel Xeon), summing to 2.5 min.", "PBEsol+U search for the lowest filling of the orbitals (24 atoms, 6 k-points, spin-polarised, light settings): 4.3 min on 4 vCPUs (Intel Xeon).", "Together these used 3.8 vCPU-hours."]}}